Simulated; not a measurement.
{"formula": "RbBaMoF6", "space_group": "P-31c", "property": "refractive index and optical absorption", "method": {"name": "r²SCAN+U by independent particles, moved to HSE06's gap, without excitons, local fields, phonons or spin–orbit coupling", "program": "dft", "known_error": "We have no test on magnets, and in our tests on 54 other crystals with direct gaps over 1.2 eV, it missed the refractive index measured below the gap by 3% on average."}, "notes": ["In a magnet one shift for all transitions is crude, and those within an ion's own shell, which colour many such crystals, are missing.", "The onsets share the error of HSE06's gap. In our one test on a magnet of a 4d or 5d metal HSE06's gap was about 2 eV wider than the measured one, and in 44 magnetic insulators of 3d metals it missed by 0.7 eV on average.", "The remaining notes are on the crystal's structure and ground state.", "The gap in r²SCAN+U may be too narrow, but a U on Mo or W can also open a gap in a crystal that is really a metal.", "r²SCAN+U can choose the wrong magnetic order, or give one to a crystal that really has none."], "caution": "Some of these results are doubtful; see the notes after them.", "structure": {"cell": {"a": 6.604, "c": 9.067}, "sites": [["Rb", "2b", 0, 0, 0], ["Ba", "2c", "1/3", "2/3", 0.25], ["Mo", "2d", "2/3", "1/3", 0.25], ["F", "12i", 0.0608, 0.4011, 0.6328]], "relaxed_in": "r²SCAN+U (U = 2.7 eV on Mo)", "starting_structure": "a calculated one from the Alexandria database"}, "values": {"refractive_index_at_long_wavelengths": 1.52, "electronic_permittivity": 2.3, "refractive_index_at_589_nm": 1.53, "refractive_index_at_589_nm_by_polarisation": {"across c": 1.54, "along c": 1.51}, "birefringence_at_long_wavelengths": 0.032, "birefringence_at_589_nm": 0.033, "abbe_number": 64, "onset_of_direct_absorption_at_1_per_μm_eV": 5.94, "onset_above_band_gap_eV": 1.87, "onset_of_direct_absorption_at_10_per_μm_eV": 8.22, "direct_absorption_at_589_nm_per_μm": 0, "efficiency_of_an_ideal_solar_cell_0.5_μm_thick_by_direct_absorption_percent": 0.0}, "ground_state": {"method": "r²SCAN+U", "program": "dft", "energy_above_hull_meV_per_atom": 58, "magnetic_order": "ferromagnetic", "kind_of_order_is_decided_in_this_method": false}, "notes_on_the_results": {"notes": ["Every transition is moved up by 0.06 eV, which makes the least direct gap 4.13 eV, as in HSE06. The band gap in HSE06 is 4.07 eV, and without a phonon or the flip of a spin nothing is absorbed between the two.", "The transition across r²SCAN+U's least direct gap, at Γ, is forbidden or nearly so: its Kane energy 2|p|²/m is under 0.01 eV. No transition at that point up to 3.0 eV higher has a mean Kane energy of 1 eV.", "Direct absorption that is under 1 per μm, but can still matter in a thick piece, begins at the least direct gap of 4.13 eV.", "Some polarisation reaches 1 per μm at 5.38 eV, but from 5.44 to 5.90 eV none does, and only at 6.00 eV do they all. By axis, it is first reached at 5.38 eV across c and 5.90 eV along c. In between, the strongest absorption falls back to 0.19 per μm, at 5.68 eV.", "Up to 11 eV, the mean ε₂, smoothed by 0.1 eV, has peaks of 2.6 at 8.9 eV and 3.1 at 9.7 eV.", "A weaker band lies below the main absorption, and the onset at 1 per μm may be either's.", "The remaining notes are on the crystal's structure and ground state.", "The magnetic order is undecided, since the lowest states are too close to rank with confidence.", "The gap depends on the order: in r²SCAN+U and on the same k-points, another state, with opposed spins and no net moment, has a gap that is 0.08 eV wider."]}, "run_times": {"this_property": ["HSE06 single point with band energies (18 atoms, 18 k-points, bands at 2 k-points, spin-polarised): 37 s on 16 vCPUs (Intel Xeon).", "PBEsol+U single point (18 atoms, 12 k-points, spin-polarised): 7 s on 4 vCPUs (Intel Xeon).", "HSE06 single point (18 atoms, 18 k-points, spin-polarised): 30 s on 16 vCPUs (Intel Xeon).", "r²SCAN+U single point with independent-particle optics (18 atoms, 144 k-points, 165 bands, k·p interpolation between the k-points, spin-polarised): 58 s on 16 vCPUs (Intel Xeon).", "r²SCAN+U single point with independent-particle optics (18 atoms, 144 k-points, 1 k-point for the optics, 56 empty bands, spin-polarised): 38 s on 16 vCPUs (Intel Xeon).", "Together these used 44 vCPU-minutes."]}}